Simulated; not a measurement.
{"formula": "Li5FeBr8", "space_group": "Cmmm", "property": "relaxed structure and formation energy", "method": {"name": "r²SCAN+U (U = 2.5 eV on Fe)", "program": "dft", "known_error": "On oxides and halides with a U in our tests, it missed measured formation enthalpies by 0.03 eV per atom and volumes by 1% on average. Its competing phases and elements may have used any of our builds. Put on one zero, their energies agreed within 0.13 meV per atom in nine of ten, but about one magnetic run in fifty ended in another state."}, "notes": ["A learned potential took the relaxation's first steps, and DFT finished it. No distortion of lower symmetry was looked for, except any that an order of spins or orbitals brings, so the crystal may be unstable against one.", "The hull is built from a list of measured and predicted phases of these elements, in the same method. Most of those were relaxed by a learned potential and then loosely by DFT, which in a few left the potential's cell as it was.", "The energies of the metals with a U, and of O₂, F₂ and Cl₂, each have a shift that is fitted to measured formation enthalpies.", "A label such as Li1 counts that element's sites, in the structure's order.", "The formation energy is relative to bcc Li, Fe's fitted energy and solid Br₂.", "Our list of phases has no other structure of this formula, so none was compared.", "Its gap is called direct or indirect in the zone of the magnetic cell, which is twice as large as the crystal's primitive cell and folds its bands.", "In our tests on five chlorides and bromides, the gap in r²SCAN with a U was up to 1.5 eV too narrow.", "r²SCAN+U can choose the wrong magnetic order, or give one to a crystal that really has none."], "values": {"formation_energy_eV_per_atom": -1.429, "energy_above_hull_meV_per_atom": 4, "band_gap_eV": 1.93, "gap_is_direct": false, "least_direct_gap_eV": 1.95, "density_g_per_cm3": 3.72, "volume_Å3_per_atom": 23.28, "magnetic_order": "antiferromagnetic", "kind_of_order_is_decided_in_this_method": true, "net_moment_μB_per_formula_unit": 0.0, "dimensions_of_bonding": 3, "is_polar": false, "nearest_neighbours_Å": {"Fe–Br": 2.57, "Li–Br": 2.65}, "neighbours": {"Li1": "6 Br (2 at 2.73 and 4 at 2.74 Å) [LiBr₆ octahedron, angles 83 to 97°]", "Li2": "6 Br (2 at 2.65, 2 at 2.73 and 2 at 2.83 Å) [LiBr₆ octahedron, angles 82 to 95°]", "Fe": "6 Br (4 at 2.57 and 2 at 2.58 Å) [FeBr₆ octahedron]", "Br1": "5 Li (4 at 2.65 and 1 at 2.73 Å)", "Br2": "1 Fe at 2.58 Å and 4 Li at 2.83 Å", "Br3": "1 Fe at 2.57 Å and 3 Li (2 at 2.73 and 1 at 2.74 Å)"}, "shortest_distances_of_other_pairs_Å": {"Li–Li": 3.61, "Li–Fe": 3.86}, "lowest_mixture_of_other_formulas": [{"formula": "LiBr", "space_group": "P6_3mc", "share_of_atoms": 0.714, "formation_energy_eV_per_atom": -1.743, "structure_is_from": "the Materials Project"}, {"formula": "FeBr3", "space_group": "R-3", "share_of_atoms": 0.286, "formation_energy_eV_per_atom": -0.662, "structure_is_from": "the Materials Project"}], "energy_above_that_mixture_meV_per_atom": 4}, "structure": {"cell": {"a": 7.752, "b": 10.878, "c": 7.729}, "sites": [["Li", "2a", 0, 0, 0], ["Li", "8m", 0.25, 0.25, 0.2333], ["Fe", "2d", 0, 0, 0.5], ["Br", "4i", 0, 0.2505, 0], ["Br", "4j", 0, 0.2368, 0.5], ["Br", "8o", 0.2345, 0, 0.2654]], "relaxed_in": "r²SCAN+U (U = 2.5 eV on Fe)", "before_relaxation": {"source": "a guess, made by putting other elements into a structure that a learned potential had relaxed, and scaling its cell", "space_group": "Cmmm", "cell": {"a": 7.871, "b": 11.061, "c": 7.864}, "sites": [["Li", "2a", 0, 0, 0], ["Li", "8m", 0.25, 0.25, 0.2342], ["Fe", "2d", 0, 0, 0.5], ["Br", "4i", 0, 0.2508, 0], ["Br", "4j", 0, 0.2316, 0.5], ["Br", "8o", 0.2305, 0, 0.2701]]}}, "notes_on_the_results": {"notes": ["Through its 6 Br, Li1 shares edges with 8 Li and 2 Fe. Through its 6 Br, Li2 shares edges with 6 Li and 2 Fe, and corners with 6 Li (Li–Br–Li 168 to 180°). Through its 6 Br, Fe shares edges with 10 Li.", "The LiBr in the mixture lies 7 meV per atom below its usual form, which is in space group Fm-3m (COD 9008664).", "Occupations of the d shells' natural orbitals, out of 1 for each spin, with U = 2.5 eV on Fe: Fe, majority 1.00 × 5 and minority 0.40, 0.39, 0.07, 0.06 × 2."]}, "run_times": {"relaxation_and_ground_state": ["The learned potential PET-OMat, first guess at the structure, which DFT may not use (14 atoms): 9 s on 4 vCPUs (AMD EPYC).", "r²SCAN+U single point, 6 runs (spin-polarised): from 13 s (14 atoms, 36 k-points) to 38 s (28 atoms, 18 k-points, light settings) on 4 vCPUs (Intel Xeon), summing to 2.0 min.", "r²SCAN+U single point, 8 runs (spin-polarised): from 8 s (28 atoms, 24 k-points, light settings) to 32 s (28 atoms, 96 k-points) on 16 vCPUs (Intel Xeon), summing to 2.2 min.", "r²SCAN+U relaxation (14 atoms, 36 k-points, spin-polarised, 5 steps): 21 s on 16 vCPUs (Intel Xeon).", "r²SCAN+U single point, 2 runs (14 atoms, 36 k-points): 17 s (light settings) and 51 s (spin-polarised) on 4 vCPUs (Intel Xeon).", "r²SCAN+U single point with band energies, 3 runs (28 atoms, 96 k-points, spin-polarised): from 41 s (bands at 33 k-points) to 64 s (bands at 60 k-points) on 16 vCPUs (Intel Xeon), summing to 2.6 min.", "Together these used 95 vCPU-minutes."]}}